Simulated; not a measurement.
{"formula": "WS2", "space_group": "R3m", "property": "lattice thermal conductivity", "of": {"temperature_K": 300}, "method": {"name": "the phonons' Boltzmann equation with three-phonon, four-phonon and isotope scattering, and wave-like tunnelling between branches, on forces from r²SCAN+rVV10", "program": "The DFT code, phono3py 4.13 and FourPhonon 1.3, with our own scripts for the force constants", "known_error": "In our test of r²SCAN+rVV10 near 300 K on 14 crystals of layers or chains, and none of molecules, it was typically a factor of 1.4 from the measured value, and mostly too high."}, "notes": ["The conductivity is a mean over directions, for the perfect lattice as it is at 0 K, whether or not that survives to this temperature.", "The force constants were fitted to the forces in 128 randomly displaced supercells, with Born charges found by perturbation theory with r²SCAN.", "Across weak bonds the value is the least sure: in three layered crystals, other random supercells moved it by 11 to 24%, and the ratio of the best direction to the worst by up to 37%.", "The strongest bonds set the cubic forces' share, which says little of a loosely held atom.", "The carriers' medians are weighted by the heat that each mode carries, and that of the free path needn't be the product of the other two. These medians follow whichever modes still carry the heat, so more scattering can raise them.", "The carriers' speed along a direction is only its part that way, and the figures that name no direction are of the mean.", "Branches are counted from the lowest at each wavevector.", "The phonons' mesh has 4,761 wavevectors, and a listed mode's share of the heat is that of all its equivalent wavevectors together. The modes nearest Γ also stand for the longer waves that the mesh misses, so their shares, and those of the lowest frequencies, depend on the mesh.", "The grains' walls are taken to scatter every phonon.", "Wavevectors q are in the reciprocal axes of the conventional cell.", "The values leave out spin–orbit coupling.", "The remaining notes are on the crystal's structure and ground state.", "The gap in r²SCAN+rVV10 is typically 20 to 30% too narrow, by our tests.", "With spin–orbit coupling a gap in r²SCAN+rVV10 is usually too narrow, so it needn't be nearer the real one than the gap without."], "values": {"conductivity_W_per_m_K": 130, "conductivity_by_axis_W_per_m_K": {"a": 200, "b": 200, "c": 3.0}, "isotopically_pure_conductivity_W_per_m_K": 180, "conductivity_in_100_nm_grains_W_per_m_K": 31, "lattice_thermal_diffusivity_mm2_per_s": 68, "isochoric_heat_capacity_MJ_per_m3_K": 1.93, "heat_carriers": {"median_free_path_nm": 330, "median_speed_km_per_s": 3.0, "median_lifetime_ps": 67, "percent_of_heat_capacity_that_carries_half_the_heat": 5.9}, "heat_carriers_along_the_best_direction": {"median_speed_km_per_s": 2.5, "median_lifetime_ps": 66, "percent_of_heat_capacity_that_carries_half_the_heat": 3.8}, "heat_carriers_along_the_worst_direction": {"median_speed_km_per_s": 1.1, "median_lifetime_ps": 90, "percent_of_heat_capacity_that_carries_half_the_heat": 0.21}, "frequency_below_which_heat_is_carried_cm-1": {"50%": 104, "90%": 141}, "percent_of_heat_by_frequency_cm-1": {"0 to 20": 1, "20 to 40": 8, "40 to 60": 8, "60 to 80": 11, "80 to 100": 16, "100 to 120": 21, "120 to 140": 24, "140 to 160": 7, "over 160": 4}, "percent_of_heat_by_branch": {"1": 32, "2": 32, "3": 33, "4": 0, "5": 1, "6": 0, "7 to 9": 1}, "modes_that_carry_the_most_heat": [{"branch": 3, "at": "q = (1/23, 0, 0)", "equivalent_wavevectors": 6, "frequency_cm-1": 31, "speed_km_per_s": 5.7, "lifetime_ps": 150, "percent_of_heat": 1.1}, {"branch": 3, "at": "q = (0, 1/23, 1/3)", "equivalent_wavevectors": 6, "frequency_cm-1": 32, "speed_km_per_s": 5.5, "lifetime_ps": 150, "percent_of_heat": 0.9}, {"branch": 3, "at": "q = (1/23, 0, 1/3)", "equivalent_wavevectors": 6, "frequency_cm-1": 32, "speed_km_per_s": 5.5, "lifetime_ps": 120, "percent_of_heat": 0.7}, {"branch": 3, "at": "q = (1/23, 1/23, 1/3)", "equivalent_wavevectors": 12, "frequency_cm-1": 53, "speed_km_per_s": 5.4, "lifetime_ps": 77, "percent_of_heat": 0.7}, {"branch": 2, "at": "q = (1/23, 0, 0)", "equivalent_wavevectors": 6, "frequency_cm-1": 19, "speed_km_per_s": 3.5, "lifetime_ps": 220, "percent_of_heat": 0.6}, {"branch": 3, "at": "q = (2/23, 1/23, 0)", "equivalent_wavevectors": 12, "frequency_cm-1": 78, "speed_km_per_s": 5.1, "lifetime_ps": 70, "percent_of_heat": 0.5}, {"branch": 3, "at": "q = (1/23, 1/23, 2/3)", "equivalent_wavevectors": 12, "frequency_cm-1": 54, "speed_km_per_s": 5.1, "lifetime_ps": 66, "percent_of_heat": 0.5}, {"branch": 3, "at": "q = (3/23, 1/23, 0)", "equivalent_wavevectors": 12, "frequency_cm-1": 102, "speed_km_per_s": 4.5, "lifetime_ps": 89, "percent_of_heat": 0.5}], "heat_capacity_weighted_anharmonic_linewidth_percent_of_frequency": 0.14, "cubic_forces_at_classical_thermal_displacements_percent_of_harmonic": 11, "four_phonon_percent_of_heat_carrying_phonons_scattering": 6, "tunnelling_percent_of_conductivity": 0}, "measured": ["Measured on WS2 (P63/mmc): thermal conductivity 53 W/(m K) (bilayer).", "Measured on WS2 (P63/mmc): thermal conductivity 124 W/(m K) (in the basal plane, 295 K).", "Measured on WS2 (P63/mmc): thermal conductivity 2.9 W/(m K) (along c, 295 K, frequency-domain thermoreflectance).", "Measured on WS2 (P63/mmc): thermal conductivity 1.7 W/(m K) (along c, 295 K)."], "structure": {"cell": {"a": 3.172, "c": 18.713}, "sites": [["W", "3a", 0, 0, 0], ["S", "3a", 0, 0, 0.2499], ["S", "3a", 0, 0, 0.4168]], "relaxed_in": "r²SCAN+rVV10", "starting_structure": "a measured one from the Crystallography Open Database"}, "ground_state": {"method": "r²SCAN+rVV10", "program": "dft", "energy_above_hull_meV_per_atom": 0, "magnetic_order": "none"}, "notes_on_the_results": {"notes": ["The conductivity would be 11% higher without four-phonon scattering, and 43% lower in the relaxation-time approximation.", "Our own correction for the longest sound waves, which phono3py's mesh samples poorly, gives 2% of the conductivity.", "A separate calculation of its harmonic spectrum, by frozen waves, found no imaginary mode at its own wavevectors."]}, "run_times": {"this_property": ["Drawing of randomly displaced supercells: 1 s on 4 vCPUs (AMD EPYC).", "r²SCAN+rVV10 single point, 32 runs: from 12 s (27 atoms, 18 k-points) to 49 s (30 atoms, 18 k-points) on 16 vCPUs, summing to 10 min.", "r²SCAN+rVV10 single point, 100 runs: from 25 s (18 atoms, 18 k-points) to 1.7 min (30 atoms, 2×2×2 k-mesh) on 4 vCPUs, summing to 83 min.", "r²SCAN DFPT permittivity and Born charges with their ground state (3 atoms, 338 k-points, 2,704-point k-mesh for the field's response in a reduced basis): 98 s on 16 vCPUs (AMD EPYC).", "phono3py and FourPhonon, phonon Boltzmann transport with three-phonon scattering and randomly sampled four-phonon processes, after a fit of force constants to given forces (3 atoms, 4,761 three-phonon q-points): 3.6 min on 16 vCPUs (AMD EPYC).", "Together these used 9.6 vCPU-hours."]}}